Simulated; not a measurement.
{"material": "amorphous As₃₇Ag₅S₅₈", "nominal_atomic_percent": {"Ag": 5.0, "As": 37.0, "S": 58.0}, "how_its_cells_were_made": "The learned potential PET-MAD-S 1.6 cooled 6 melts of about 100 atoms (starting temperature 1100 to 1400 K) at 12 to 15 K/ps, under 1 GPa and with its pressure corrected to DFT's, to 45% of their starting temperature, and then to 300 K in a few ps. VASP, in r²SCAN+rVV10 without spin, then relaxed each glass's atoms and volume at 0 K. The melts were cooled under a load, which was chosen to bring six trial glasses near their measured densities. So fast a quench leaves more disorder than a real glass has, and the composition may really crystallise or unmix.", "cell": "Number 6 of 6. One cell's values scatter about the glass's.", "atoms_in_the_cell": {"Ag": 5, "As": 37, "S": 58}, "structure": {"method": "A learned potential's quench, last relaxed in r²SCAN+rVV10 by our DFT code.", "cubic_cell_side_angstrom": 13.669, "positions_angstrom": {"Ag": [[11.38, 3.12, 9.25], [4.09, 1.69, 1.56], [9.77, 5.28, 13.19], [8.01, 0.5, 6.97], [4.51, 12.65, 5.33]], "As": [[13.6, 4.53, 4.34], [8.09, 3.99, 8.21], [10.05, 1.74, 1.18], [8.15, 2.85, 4.01], [6.22, 5.58, 8.69], [5.49, 9.8, 8.75], [7.44, 8.79, 0.6], [8.68, 2.05, 10.94], [1.54, 9.66, 11.97], [9.12, 10.97, 12.05], [7.2, 13.51, 2.87], [8.1, 8.73, 5.97], [0.54, 11.19, 5.18], [8.66, 11.46, 8.73], [4.32, 4.56, 7.43], [0.71, 2.22, 6.76], [2.57, 11.98, 7.7], [5.31, 13.25, 9.21], [8.95, 10.53, 3.19], [11.0, 3.85, 2.18], [11.78, 13.53, 7.14], [2.79, 12.02, 2.74], [1.49, 4.97, 10.42], [5.39, 4.94, 4.47], [10.73, 8.85, 8.2], [1.98, 7.77, 2.25], [3.23, 12.6, 13.18], [10.89, 8.69, 2.07], [8.8, 6.27, 4.02], [13.04, 4.03, 11.32], [4.5, 5.6, 1.24], [5.22, 2.59, 10.94], [4.26, 7.92, 10.0], [13.17, 6.15, 0.92], [13.05, 7.73, 10.02], [2.09, 1.81, 11.95], [6.96, 7.61, 12.1]], "S": [[13.04, 9.61, 11.31], [6.98, 11.51, 3.86], [0.52, 11.74, 8.68], [4.2, 7.44, 2.51], [1.86, 12.99, 5.76], [10.96, 6.92, 3.46], [2.07, 2.86, 9.91], [4.12, 6.2, 5.86], [5.42, 4.85, 10.66], [11.32, 11.69, 0.95], [9.59, 8.04, 0.28], [13.11, 4.04, 7.62], [1.37, 11.88, 12.05], [1.72, 3.36, 5.07], [12.92, 8.56, 7.86], [13.32, 13.58, 8.84], [3.21, 0.27, 8.6], [10.45, 12.6, 13.01], [10.31, 2.74, 12.86], [5.3, 0.69, 3.56], [7.66, 9.46, 9.44], [10.42, 12.27, 2.73], [2.09, 0.25, 0.91], [3.58, 10.86, 0.97], [7.46, 10.95, 13.59], [12.26, 5.88, 12.43], [9.08, 6.67, 6.25], [8.69, 0.71, 4.53], [0.75, 6.6, 3.82], [10.79, 10.87, 9.25], [6.78, 5.81, 1.51], [8.28, 12.57, 10.69], [6.1, 12.5, 7.27], [7.09, 2.11, 8.89], [10.24, 3.72, 4.36], [0.38, 2.89, 12.99], [10.77, 7.5, 10.02], [5.4, 3.2, 5.93], [12.8, 8.37, 0.9], [0.83, 5.41, 8.27], [9.82, 10.1, 5.26], [7.17, 5.53, 13.18], [6.94, 2.15, 12.36], [3.75, 10.28, 4.33], [9.19, 4.26, 10.24], [4.78, 11.28, 10.26], [3.98, 4.06, 2.83], [7.37, 8.11, 3.92], [3.88, 2.95, 12.87], [0.62, 11.37, 2.95], [8.08, 2.76, 1.76], [10.28, 1.06, 8.21], [4.77, 8.15, 12.23], [2.26, 8.96, 9.85], [13.16, 3.22, 2.54], [1.7, 6.45, 0.4], [2.14, 9.56, 5.39], [12.61, 1.44, 5.65]]}}, "density": {"method": "The volume that VASP's r²SCAN+rVV10 gave after the learned potential's quench.", "known_error": "It was about 4% under the measured density in 32 chalcogenide glasses and films.", "g_per_cm3": 3.36}, "thermal_conductivity": {"method": "Calculated by the harmonic theory of Allen and Feldman, in r²SCAN+rVV10 without spin, by our plane-wave PAW DFT code. That relaxed the cell's atoms again at its volume, to 0.003 eV/Å, and found its force constants by perturbation theory, at 420 eV and Γ. They were interpolated to 4×4×4 wavevectors, with the long-ranged forces of the Born charges. A mode's diffusivity sums its couplings to the others by the heat flux, and we gave that sum's delta function a Gaussian's standard deviation of 0.55 meV, which is four spacings of the lower half of the modes. The modes have Bose–Einstein statistics, and the structure is frozen at every temperature. Anharmonicity, the long free paths of sound waves, any electrons' heat and a film's interfaces are left out.", "known_error": "It usually reads low, and it failed its check on changes. For about 35 chalcogenide glasses and films at room temperature, it gave a median of about 0.75 of the measured value, and 0.6 to 1.15 for eight in ten. Most bulk selenides read about 0.7, as did Ge₂Sb₂Te₅, the best-measured film, while one laboratory's films and two Te-rich glasses mostly read high. It followed the changes among bulk Ge–Ga–Se glasses, but among like tellurides it did worse than assuming none. Other temperatures are unchecked, and many such glasses soften or crystallise below 600 K.", "at_300_k_w_per_m_k": 0.197, "along_x_y_and_z_at_300_k_w_per_m_k": [0.208, 0.167, 0.215], "by_temperature_w_per_m_k": {"100 K": 0.16, "150 K": 0.179, "200 K": 0.188, "250 K": 0.194, "300 K": 0.197, "400 K": 0.2, "500 K": 0.202, "600 K": 0.203}}, "dielectric_response": {"method": "Perturbation theory in r²SCAN+rVV10 by our DFT code, on one shifted k-point, with the ions' part from the harmonic modes at Γ. One soft mode can dominate that part in a cell.", "known_error": "These weren't checked against measurements, and defect levels in a quenched cell's gap can inflate them. In 99 chalcogenide cells the electronic constant was a median 6% above that of a method in VASP, and the static one 9%.", "electronic_dielectric_constant": 6.77, "static_dielectric_constant": 12.0, "mean_born_charges_e": {"Ag": 1.03, "As": 1.89, "S": -1.3}}, "run_times": ["r²SCAN+rVV10 relaxation, perturbation theory with a field and Allen–Feldman sums in our DFT code (100 atoms): 2,181 s on 16 vCPUs (AMD EPYC)."]}